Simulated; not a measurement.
{"formula": "MgPuN2", "space_group": "C2/m", "property": "magnetic ground state among collinear orders", "method": {"name": "r²SCAN", "program": "dft", "known_error": "On compounds of Ce, Yb and the actinides in our tests, it told rightly whether a magnet has a net moment or is an antiferromagnet in 29 of 41, and gave moments to 30 of 43 that have no magnetic order."}, "notes": ["The moments are spins alone, and a site's is that within a sphere whose radius is about 0.4 of its atom's shortest bond.", "A label such as N1 counts that element's sites, in the structure's order.", "The values with spin–orbit coupling rest on a further run, with no atom moved and the spins started along c. All the others leave it out. A small change in an actinide's spin doesn't show that the coupling matters little.", "A partly filled 5f shell has several states in r²SCAN, and a calculation can end in one that is up to 0.1 eV per atom above the lowest, with another gap and another ranking of the magnetic orders. An order of the 5f electrons can distort a crystal far more here than it really does: in our tests it strained a cubic one by 3.5%.", "The moments on plutonium are the spins alone, without the orbital moment, which opposes the spin and is usually as large or larger. The real moments on plutonium, and their order, may be quite different, or they may vanish.", "r²SCAN puts the filled 5f levels of plutonium too high and the empty ones too low, so the real gap may be much wider than r²SCAN's."], "caution": "Some of these results are doubtful; see the notes after them.", "structure": {"cell": {"a": 11.429, "b": 4.422, "c": 4.694, "beta": 113.75}, "sites": [["Mg", "4i", 0.1577, 0, 0.4088], ["Pu", "4i", 0.3804, 0, 0.129], ["N", "4i", 0.1575, 0, 0.9115], ["N", "4i", 0.375, 0, 0.6258]], "relaxed_in": "r²SCAN", "starting_structure": "a calculated one from the Alexandria database"}, "values": {"magnetic_order": "antiferromagnetic", "kind_of_order_is_decided_in_this_method": true, "net_moment_μB_per_formula_unit": 0.0, "site_moments_μB": {"Pu": [3.58, -3.58], "N1": [0.16, -0.16], "N2": [0.03, -0.03]}, "with_spin_orbit": {"sizes_of_spin_moments_μB": {"Pu": 3.39, "N": {"from": 0.03, "to": 0.14}}}, "without_it_on_the_same_k_points": {"sizes_of_spin_moments_μB": {"Pu": 3.58, "N": {"from": 0.03, "to": 0.16}}}}, "ground_state": {"method": "r²SCAN", "program": "dft", "energy_above_hull_meV_per_atom": 0}, "notes_on_the_results": {"notes": ["By their coarse meshes of k-points, the list's energies can be several meV off.", "The runs in the list of orders had another structure, spin state or filling of the orbitals than the ground state, so their energies don't measure the coupling of its spins.", "The crystal's structure is within 0.1 Å of space group Imma.", "The crystal's relaxation began in space group I4_1/amd with 8 atoms in the primitive cell, and didn't keep that symmetry.", "Spins are parallel out to 3.41 Å, and opposed in all of the Pu–Pu pairs at 3.45 Å and in none at 3.51 Å. The spins form (001) layers 1.1 to 3.2 Å apart, two up and two down. In the usual tetragonal axes of the undistorted crystal, they are (101) layers. The pairs that N bridges at over 140° are Pu–N–Pu at 4.42 Å (160°), all parallel; and Pu–N–Pu at 4.69 Å (177°), all opposed.", "This is the lowest state found from 12 collinear starts. The list's distances and energies, per Pu, are from rougher runs with fewer k-points, on one structure from earlier in the search, far from the final one. With the two compared states relaxed and with the full k-points, this state lies 12.5 meV per Pu below parallel spins. The order that is lowest in the list ends 94 meV per Pu above this one. It seems to lack the change of structure that this one has. So that difference may be no coupling of the spins, and the pattern of the opposed spins is in doubt. The list leaves out further states, from +10.6 up. In the list, the states at −1.9 and 0 are metals.", "This order ends lower than in the list, after a relaxation that strains the crystal by up to 3.1% and shifts atoms by up to 0.34 Å.", "Parallel spins gain 156 meV per Pu by a distortion that changes the crystal's symmetry, to which an opposed order led, and the comparison allows for that. Much of that gain may come from another filling of the f orbitals, and not from the atoms' moves."]}}